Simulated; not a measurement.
{"formula": "La2FeSbO7", "space_group": "Imma", "property": "refractive index and optical absorption", "method": {"name": "r²SCAN+U by independent particles, moved to HSE06's gap, without excitons, local fields, phonons or spin–orbit coupling", "program": "dft", "known_error": "We have no test on magnets, and in our tests on 54 other crystals with direct gaps over 1.2 eV, it missed the refractive index measured below the gap by 3% on average."}, "notes": ["In a magnet one shift for all transitions is crude, and those within an ion's own shell, which colour many such crystals, are missing. If p, d or f levels of Sb form a band edge, spin–orbit coupling mixes them, which can brighten a weak or forbidden transition, though not one that parity forbids, and can shrink the spread between polarisations. r²SCAN+U misplaces the f levels of La, so the transitions from or to them are unreliable.", "The onsets share the error of HSE06's gap. In our tests on 44 magnetic insulators of 3d metals, HSE06 missed the measured gap, mostly an edge of absorption, by 0.7 eV on average, and was usually too wide.", "Coordinates of k are in the reciprocal axes of the conventional cell.", "The remaining notes are on the crystal's structure and ground state.", "In our tests on oxides, the gap in r²SCAN with a U missed measured ones by 0.5 eV on average, and was about as often too wide as too narrow.", "r²SCAN+U can choose the wrong magnetic order, or give one to a crystal that really has none."], "values": {"refractive_index_at_long_wavelengths": 2.06, "electronic_permittivity": 4.23, "refractive_index_at_589_nm": 2.11, "refractive_index_at_589_nm_by_polarisation": {"along a": 2.16, "along b": 2.08, "along c": 2.1}, "birefringence_at_long_wavelengths": 0.059, "birefringence_at_589_nm": 0.075, "abbe_number": 24, "onset_of_direct_absorption_at_1_per_μm_eV": 3.69, "onset_above_band_gap_eV": 0.27, "onset_of_direct_absorption_at_10_per_μm_eV": 4.29, "direct_absorption_at_589_nm_per_μm": 0, "efficiency_of_an_ideal_solar_cell_0.5_μm_thick_by_direct_absorption_percent": 0.5}, "structure": {"cell": {"a": 7.45, "b": 7.532, "c": 10.566}, "sites": [["La", "4a", 0, 0, 0], ["La", "4c", 0.25, 0.25, 0.25], ["Fe", "4d", 0.25, 0.25, 0.75], ["Sb", "4b", 0, 0, 0.5], ["O", "4e", 0, 0.25, 0.1262], ["O", "4e", 0, 0.25, 0.4282], ["O", "4e", 0, 0.25, 0.8298], ["O", "16j", 0.1957, 0.0422, 0.6241]], "relaxed_in": "r²SCAN+U (U = 2.5 eV on Fe)", "starting_structure": "a guess, made by putting other elements into another crystal's structure, and relaxing or resizing it with learned potentials"}, "ground_state": {"method": "r²SCAN+U", "program": "dft", "energy_above_hull_meV_per_atom": 18, "magnetic_order": "antiferromagnetic"}, "notes_on_the_results": {"notes": ["Every transition is moved up by 0.98 eV, which makes the least direct gap 3.67 eV, as in HSE06. The band gap in HSE06 is 3.42 eV, and without phonons nothing is absorbed between the two.", "The transition across r²SCAN+U's least direct gap, at the zone-boundary point k = (0.5, 0.5, 0), is weak: its Kane energy 2|p|²/m is 0.10 eV, as a mean over polarisations (0.00 along a, 0.30 along b and 0.01 along c). No transition at that point up to 3.0 eV higher has a mean Kane energy of 1 eV.", "Some polarisation reaches 1 per μm at 3.67 eV, and at 3.77 eV all of them do, a spread of 0.10 eV. By axis, it is first reached at 3.77 eV along a, 3.67 eV along b and 3.69 eV along c.", "Up to 11 eV, the mean ε₂, smoothed, has peaks of 2.3 at 4.6 eV, 2.8 at 5.9 eV and 5.2 at 9.7 eV."]}, "run_times": {"this_property": ["HSE06 single point with band energies (22 atoms, 3×3×3 k-mesh, bands at 5 k-points, spin-polarised): 51 s on 16 vCPUs (AMD EPYC).", "r²SCAN+U single point with independent-particle optics, 2 runs (22 atoms, 5×5×5 k-mesh, spin-polarised): 45 s (1 k-point for the optics, 93 empty bands) and 32 min (123 empty bands) on 16 vCPUs (AMD EPYC).", "Together these used 9.0 vCPU-hours."]}}